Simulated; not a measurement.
{"material": "amorphous SiO₂/largely crystalline HfO₂ with an oxide layer of 50% Ba and 50% La", "family": "dipole layers between amorphous silica and largely crystalline hafnia", "design": {"dopant": "Ba", "codopant": "La", "share": 50}, "added_cations_1e14_per_cm2": {"Ba": 3.63, "La": 3.63}, "method": "Learned potentials made this structure. NEP89 quenched the two films, and PET-MAD relaxed them, and then, with every mass set to 25 u, melted the middle of the stack at 5000 K, held it at 3200 K for 4.5 ps, cooled it to 1400 K in 9 ps and then to 100 K, and relaxed it. r²SCAN at 500 eV (PAW, Γ point, dipole correction) then relaxed it for up to 12 steps, towards 0.12 eV/Å. Atoms tagged 0 stayed where the potentials put them, and those tagged 2 moved as one body. The undoped stacks' and crystalline oxides' values were calculated beforehand in the DFT code, with the same PAW files. A threshold shift is the vacuum step of a blank, which is the same stack with a layer of HfO₂, less this stack's.", "check_against_measurements": "This method missed its check: for six elements, differences between mean shifts were 0.32 V off, where 0.25 was allowed and predicting no change gives 0.44. That supports a large change's direction, and not its size. The other quantities are unchecked. No measured shift was compared for Ba.", "limits": "There is no silicon channel, gate metal or fixed charge, and the layer was put at the interface by hand. The potentials have no explicit long-range electrostatics. PET-MAD's energies favour large dipoles more than r²SCAN's do, so it probably exaggerates differences between layers. The slab's free faces can set its gap. The melt's height is fixed by an assumed volume for each oxide, which the added thickness mostly repeats.", "note": "This is one small glass. Its step scatters from glass to glass by 0.6 to 1.2 V, depending on the layer, so only the mean of many is a prediction. A state's shares are as the DFT code divides it among the atoms, and another division would give other shares.", "zero_of_the_shifts": "The blank only adds HfO₂ to HfO₂, which should shift nothing, yet its vacuum step lies 0.26 ± 0.05 V from that of the stack with no layer, for an unknown cause. So the zero of these shifts is unsure by about that much, and those from the blank were mostly more negative than the measured ones.", "threshold_shift_of_all_cells_V": {"mean": -1.017, "standard_error": 0.071, "cells": 128, "mean_from_the_stack_with_no_layer": -0.752}, "r2SCAN": {"vacuum_step_hafnia_less_silica_eV": -0.739, "slab_gap_eV": 4.105, "highest_filled_state_shares": {"O": 0.95, "Si": 0.01, "Hf": 0.01, "La": 0.02, "Ba": 0.01}, "lowest_empty_state_shares": {"O": 0.4, "Si": 0.0, "Hf": 0.6, "La": 0.0, "Ba": 0.0}, "threshold_shift_V": -0.853, "largest_force_left_eV_per_angstrom": 1.611, "dopants": {"Ba": {"effective_coordination_number": 5.96, "oxygen_bond_angstrom": 2.759, "share_of_its_oxygens_on_Si": 0.64, "share_of_its_oxygens_on_Hf": 0.45}, "La": {"effective_coordination_number": 5.49, "oxygen_bond_angstrom": 2.444, "share_of_its_oxygens_on_Si": 0.48, "share_of_its_oxygens_on_Hf": 0.52}}, "Si_O_Si_bridges": 41, "oxygens_on_one_Si": 14, "O_O_bonds": 0}, "structure_from_the_learned_potentials": {"cell_angstrom": [10.5, 10.5, 30.0], "elements": "O O O Si O O Si O O Si Si Si O O Si Si O Si O Si O Si Si Si O O Si O Si O O O Si Si O O Si O O Si O O Si O O O O O O O O O O Si O Si Si O O Si O O O O O O O O Si O O O O O O O Hf Hf Hf Hf Hf Hf O Hf O Hf O O O O Hf O Hf O O O Hf O O Hf O O O O O O Hf Hf O O O O Hf Hf O O O O O O O O O O Hf O O O O O Hf Hf Hf Hf O Hf O Hf O O O O O Hf La O O O La O O Ba O Ba Ba O La O Ba O O La", "tags": "100100001000001110111101111100100010100001000010111100110001100001110101211222212111111212221122221122111111212121212111212221212211222212121221111111111111111111", "positions_angstrom": [[4.18, 10.088, 12.465], [1.394, 6.51, 7.714], [8.62, 4.161, 5.457], [2.452, 4.202, 12.494], [8.257, 10.079, 8.996], [5.277, 7.773, 5.928], [3.845, 8.242, 6.496], [9.301, 0.424, 6.895], [4.633, 8.424, 10.401], [4.896, 7.31, 9.207], [1.675, 0.043, 9.082], [8.517, 4.153, 8.585], [9.757, 8.275, 7.628], [2.667, 0.768, 8.045], [8.34, 9.422, 10.516], [7.014, 1.417, 11.37], [1.689, 1.117, 14.778], [6.628, 7.547, 6.782], [4.538, 5.783, 9.833], [5.171, 0.385, 13.485], [5.926, 1.568, 12.606], [9.024, 6.516, 10.516], [4.367, 3.67, 6.499], [3.452, 9.246, 11.275], [9.705, 9.579, 11.393], [8.206, 4.865, 15.024], [8.195, 6.107, 16.122], [8.205, 9.428, 18.855], [2.022, 5.938, 6.332], [6.277, 7.185, 8.349], [8.004, 7.808, 10.386], [3.202, 4.806, 6.365], [3.911, 0.792, 7.035], [8.727, 9.536, 7.546], [6.431, 2.159, 10.0], [3.847, 7.892, 8.1], [3.568, 4.71, 15.091], [3.892, 2.138, 6.077], [4.679, 3.568, 8.089], [0.535, 7.675, 8.435], [0.061, 2.708, 6.625], [8.345, 2.185, 11.793], [7.195, 4.681, 6.127], [7.486, 8.92, 6.715], [1.434, 8.998, 8.678], [0.747, 5.16, 5.615], [2.439, 5.087, 13.894], [3.81, 9.864, 6.254], [10.431, 7.006, 9.807], [7.162, 10.297, 11.224], [2.41, 8.193, 11.874], [1.439, 3.006, 12.757], [7.202, 4.192, 7.665], [10.064, 4.243, 6.276], [9.304, 6.257, 12.068], [3.789, 4.484, 10.545], [5.148, 2.332, 9.017], [7.341, 6.294, 6.066], [0.371, 0.977, 8.881], [3.041, 1.619, 15.525], [2.519, 10.409, 10.479], [2.702, 7.331, 5.742], [9.688, 4.899, 7.728], [8.979, 2.593, 8.701], [5.714, 4.137, 5.649], [6.784, 5.869, 16.978], [4.139, 4.259, 12.155], [8.366, 5.112, 9.904], [9.943, 1.676, 7.75], [4.002, 2.894, 10.112], [5.21, 1.019, 8.031], [4.351, 1.232, 14.658], [9.951, 0.856, 24.543], [3.015, 3.239, 15.736], [8.587, 1.434, 19.49], [1.202, 3.249, 22.527], [2.954, 4.666, 23.009], [1.202, 2.003, 24.115], [8.208, 7.248, 24.118], [1.327, 3.185, 20.317], [6.454, 4.667, 23.008], [6.688, 0.305, 19.048], [2.926, 4.427, 20.844], [8.219, 8.161, 20.482], [3.013, 7.255, 20.443], [1.21, 9.931, 15.84], [8.058, 4.253, 18.808], [8.213, 8.497, 22.536], [9.934, 4.108, 20.762], [1.204, 5.776, 22.728], [9.955, 9.912, 23.021], [1.205, 8.498, 22.535], [9.989, 0.051, 18.993], [9.565, 5.719, 16.984], [9.958, 8.544, 24.498], [2.953, 8.546, 24.491], [8.203, 2.001, 24.113], [2.951, 3.299, 24.484], [0.932, 6.894, 18.768], [8.039, 3.123, 20.389], [9.952, 3.297, 24.489], [4.702, 0.528, 22.725], [8.229, 6.823, 18.973], [0.991, 4.203, 18.655], [9.988, 9.57, 20.825], [6.466, 4.478, 20.888], [4.727, 8.37, 20.35], [4.707, 3.355, 20.403], [4.705, 5.78, 22.72], [3.244, 2.102, 19.866], [6.451, 3.298, 24.479], [6.51, 9.68, 20.875], [2.951, 9.914, 23.017], [6.46, 5.849, 19.029], [2.958, 6.104, 24.537], [6.391, 7.157, 20.667], [8.205, 0.524, 22.729], [10.11, 10.44, 17.0], [4.941, 7.211, 18.598], [6.195, 2.029, 20.023], [2.953, 0.858, 24.54], [9.957, 6.979, 20.758], [1.201, 0.526, 22.73], [4.7, 3.254, 22.525], [6.453, 9.915, 23.017], [4.956, 4.375, 18.709], [6.455, 6.104, 24.536], [2.949, 9.783, 20.864], [8.209, 3.249, 22.527], [8.206, 5.777, 22.725], [9.887, 5.642, 19.037], [2.838, 0.314, 19.072], [4.702, 2.004, 24.109], [4.706, 7.25, 24.115], [9.954, 6.102, 24.541], [9.955, 4.664, 23.013], [2.514, 8.584, 15.782], [1.205, 7.249, 24.119], [4.728, 9.974, 18.915], [6.456, 8.546, 24.489], [6.808, 0.704, 17.134], [4.704, 8.502, 22.533], [6.451, 0.857, 24.537], [1.19, 8.124, 20.404], [10.33, 1.227, 12.81], [5.093, 4.552, 14.675], [0.898, 1.409, 19.537], [2.851, 0.844, 16.97], [8.195, 10.07, 15.514], [3.351, 5.797, 16.231], [6.143, 9.897, 14.276], [4.974, 7.924, 15.953], [9.15, 1.61, 14.618], [7.01, 4.469, 12.828], [0.055, 3.657, 15.659], [1.336, 9.467, 18.794], [0.428, 7.846, 12.747], [8.117, 7.622, 15.548], [6.406, 3.256, 16.513], [2.209, 4.822, 10.946], [0.0, 9.489, 14.298], [2.918, 5.813, 18.474]]}, "structure_after_r2SCAN": {"cell_angstrom": [10.5, 10.5, 30.0], "elements": "O O O Si O O Si O O Si Si Si O O Si Si O Si O Si O Si Si Si O O Si O Si O O O Si Si O O Si O O Si O O Si O O O O O O O O O O Si O Si Si O O Si O O O O O O O O Si O O O O O O O Hf Hf Hf Hf Hf Hf O Hf O Hf O O O O Hf O Hf O O O Hf O O Hf O O O O O O Hf Hf O O O O Hf Hf O O O O O O O O O O Hf O O O O O Hf Hf Hf Hf O Hf O Hf O O O O O Hf La O O O La O O Ba O Ba Ba O La O Ba O O La", "tags": "100100001000001110111101111100100010100001000010111100110001100001110101211222212111111212221122221122111111212121212111212221212211222212121221111111111111111111", "positions_angstrom": [[4.466, 10.396, 12.27], [1.394, 6.51, 7.714], [8.62, 4.161, 5.457], [1.93, 4.602, 12.093], [8.257, 10.079, 8.996], [5.277, 7.773, 5.928], [3.845, 8.242, 6.496], [9.301, 0.424, 6.895], [4.532, 8.408, 10.423], [4.896, 7.31, 9.207], [1.675, 0.043, 9.082], [8.517, 4.153, 8.585], [9.757, 8.275, 7.628], [2.667, 0.768, 8.045], [8.34, 9.413, 10.52], [7.196, 1.44, 11.084], [1.873, 1.565, 14.254], [6.628, 7.547, 6.782], [4.597, 5.768, 9.887], [5.375, 0.828, 13.245], [6.218, 1.906, 12.343], [9.106, 6.543, 10.534], [4.367, 3.67, 6.499], [3.472, 9.384, 11.36], [9.683, 9.596, 11.405], [8.188, 5.246, 14.784], [8.369, 6.764, 15.439], [8.372, 10.69, 18.172], [2.022, 5.938, 6.332], [6.277, 7.185, 8.349], [8.037, 7.795, 10.387], [3.202, 4.806, 6.365], [3.911, 0.792, 7.035], [8.727, 9.536, 7.546], [6.545, 2.217, 9.784], [3.847, 7.892, 8.1], [3.381, 5.488, 14.264], [3.892, 2.138, 6.077], [4.679, 3.568, 8.089], [0.535, 7.675, 8.435], [0.061, 2.708, 6.625], [8.64, 2.087, 11.278], [7.195, 4.681, 6.127], [7.486, 8.92, 6.715], [1.434, 8.998, 8.678], [0.747, 5.16, 5.615], [2.057, 5.815, 13.245], [3.81, 9.864, 6.254], [10.466, 6.996, 9.78], [7.11, 10.301, 11.14], [2.498, 8.563, 12.373], [0.711, 3.66, 12.537], [7.202, 4.192, 7.665], [10.064, 4.243, 6.276], [9.428, 6.264, 12.062], [3.736, 4.471, 10.501], [5.148, 2.332, 9.017], [7.341, 6.294, 6.066], [0.371, 0.977, 8.881], [3.147, 2.325, 14.888], [2.484, 10.457, 10.493], [2.702, 7.331, 5.742], [9.688, 4.899, 7.728], [8.979, 2.593, 8.701], [5.714, 4.137, 5.649], [6.928, 7.012, 16.255], [3.594, 4.185, 12.144], [8.412, 5.131, 9.91], [9.943, 1.676, 7.75], [4.097, 2.892, 10.168], [5.21, 1.019, 8.031], [4.515, 1.813, 14.225], [10.076, 2.077, 23.909], [3.066, 3.94, 14.851], [8.698, 2.686, 18.968], [1.327, 4.47, 21.893], [3.08, 5.888, 22.374], [1.327, 3.225, 23.481], [8.333, 8.47, 23.484], [1.485, 4.467, 19.692], [6.579, 5.889, 22.374], [6.812, 1.578, 18.478], [3.051, 5.681, 20.261], [8.371, 9.376, 19.815], [3.112, 8.524, 19.729], [1.45, 10.704, 15.813], [8.167, 5.516, 18.195], [8.338, 9.719, 21.902], [10.056, 5.355, 20.12], [1.329, 6.998, 22.094], [10.08, 11.134, 22.387], [1.331, 9.72, 21.901], [10.115, 1.378, 18.444], [9.761, 6.594, 16.31], [10.083, 9.766, 23.863], [3.078, 9.768, 23.857], [8.328, 3.223, 23.479], [3.077, 4.52, 23.849], [0.938, 8.207, 18.056], [8.136, 4.404, 19.776], [10.078, 4.519, 23.854], [4.828, 1.75, 22.09], [8.389, 8.098, 18.234], [1.163, 5.48, 18.059], [10.13, 10.777, 20.195], [6.576, 5.749, 20.256], [4.87, 9.581, 19.679], [4.808, 4.695, 19.752], [4.83, 7.002, 22.086], [3.396, 3.42, 19.117], [6.576, 4.519, 23.845], [6.687, 10.895, 20.245], [3.077, 11.136, 22.383], [6.594, 7.131, 18.33], [3.083, 7.325, 23.902], [6.55, 8.389, 19.999], [8.331, 1.746, 22.095], [10.3, 11.939, 16.484], [5.12, 8.481, 17.912], [6.29, 3.344, 19.328], [3.078, 2.08, 23.905], [10.069, 8.177, 20.126], [1.326, 1.748, 22.096], [4.826, 4.476, 21.89], [6.578, 11.137, 22.382], [5.033, 5.722, 18.065], [6.58, 7.326, 23.901], [3.016, 11.006, 20.25], [8.334, 4.47, 21.893], [8.331, 6.999, 22.09], [10.004, 6.804, 18.357], [2.973, 1.584, 18.535], [4.827, 3.225, 23.475], [4.832, 8.472, 23.48], [10.079, 7.324, 23.906], [10.08, 5.885, 22.378], [2.762, 9.327, 15.765], [1.33, 8.471, 23.485], [4.863, 11.267, 18.409], [6.581, 9.768, 23.854], [6.966, 1.962, 16.586], [4.83, 9.724, 21.898], [6.576, 2.079, 23.903], [1.276, 9.331, 19.76], [10.512, 1.325, 12.455], [4.942, 5.71, 13.94], [1.067, 2.643, 19.013], [2.946, 1.833, 16.447], [8.31, 10.842, 15.342], [3.01, 6.466, 15.487], [6.305, 10.406, 14.146], [4.981, 8.276, 14.754], [9.085, 2.076, 14.026], [7.514, 4.247, 12.59], [-0.016, 4.008, 15.252], [1.442, 10.701, 18.084], [0.258, 8.015, 13.185], [8.641, 8.007, 14.386], [6.026, 4.344, 16.068], [2.125, 4.902, 10.448], [0.145, 10.025, 14.419], [2.979, 7.253, 17.591]]}, "run_times": ["melt and quench of 2 cells with the learned potential PET-MAD, 64 runs (162 atoms): 1,986 to 5,332 s each on 4 vCPUs (AMD EPYC, Intel Xeon).", "r²SCAN relaxation, 128 runs (162 atoms): 138 to 1,000 s each on 16 vCPUs (AMD EPYC, Intel Xeon).", "HSE06 single point, 4 runs (162 atoms): 457 to 751 s each on 16 vCPUs (AMD EPYC)."]}